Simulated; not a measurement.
{"formula": "Rb2CuZnF6", "space_group": "I4/mmm", "property": "band gap", "method": {"name": "HSE06, without phonons or spin–orbit coupling", "program": "dft", "known_error": "In our tests on 44 magnetic insulators of 3d metals, HSE06 missed the measured gap, mostly an edge of absorption, by 0.7 eV on average, and was usually too wide."}, "notes": ["Whether the gap is direct is judged in the zone of the magnetic cell, which is twice as large as the crystal's primitive cell and folds its bands.", "Excitations within a partly filled d shell can absorb light far below this gap.", "The remaining notes are on the crystal's structure and ground state.", "r²SCAN can choose the wrong magnetic order, or give one to a crystal that really has none."], "structure": {"cell": {"a": 5.708, "c": 8.689}, "sites": [["Rb", "4d", 0, 0.5, 0.25], ["Cu", "2a", 0, 0, 0], ["Zn", "2b", 0, 0, 0.5], ["F", "4e", 0, 0, 0.2775], ["F", "8h", 0.2382, 0.2382, 0]], "relaxed_in": "r²SCAN", "starting_structure": "a calculated one from the Alexandria database"}, "values": {"band_gap_eV": 4.63, "gap_type": "indirect, but nearly direct", "least_direct_gap_eV": 4.66, "sizes_of_the_largest_moments_within_atomic_spheres_μB": {"Cu": 0.82}}, "ground_state": {"method": "r²SCAN", "program": "dft", "energy_above_hull_meV_per_atom": 10, "band_gap_eV": 1.53, "magnetic_order": "antiferromagnetic"}, "run_times": {"this_property": ["HSE06 single point with band energies (20 atoms, 32 k-points, bands at 1 k-point, spin-polarised): 30 s on 16 vCPUs (Intel Xeon)."]}}